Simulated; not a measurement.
{"formula": "Ga2Al2As2O9", "space_group": "Pbam", "property": "point defect", "of": {"defect": "Si on Al's site"}, "method": {"name": "r²SCAN supercell at one k-point, searched from several starting structures in PBEsol, relaxed in VASP, given its energies by single points in our DFT code, corrected for its size, and set against HSE06's band edges", "program": "VASP 6.6.1 for the supercells' structures, with our DFT code for their energies, our DFT code for the band edges and the permittivity, and pydefect 0.10.1 for the correction", "known_error": "Twenty donors' levels were 0.15 eV from measured ones on average, but the seven deeper than 0.1 eV were 0.4 off and the worst 1.4; formation energies were 0.5 eV off for Schottky and Frenkel pairs, nearly all in halides, and a like calculation of neutral oxygen vacancies was 0.8 eV off. All those tests but the oxygen vacancies' had VASP's energies for the supercells, and not our DFT code's. The cells weren't relaxed again in our DFT code, which would usually change the energies only slightly."}, "notes": ["Charges from +1 to −1 were calculated, in a supercell of 60 atoms whose images lie 9.6 Å apart. There, at one mean-value k-point, away from Γ, VASP relaxed eleven defect structures with PBEsol, and then, with r²SCAN, the best at each charge that the defect held. A relaxation stops, often at its first step in the second functional, once it is predicted to gain under 4 meV more in the first or 8 meV in the second, and that gain is counted. One that runs out of steps may have up to 50 meV left. The size correction (after Kumagai and Oba) uses a static permittivity of 10.0 to 11.3 by axis.", "The remaining notes are on the crystal's structure and ground state.", "The gap in r²SCAN is typically 20 to 30% too narrow, by our tests."], "caution": "Some of these results are doubtful; see the notes after them.", "values": {"host_band_gap_eV": 5.0, "stable_charges": [1], "further_charges_may_be_stable": true, "transition_levels": [], "formation_energy_with_fermi_level_at_valence_band_top_eV": {"+1": -1.25}, "formation_energy_with_fermi_level_in_mid_gap_eV": 1.24, "growth_for_these_energies": {"favours_the_defect": "most", "chemical_potentials_from_elements_at_0_K_eV": {"Si": -4.85, "Al": -5.18}, "in_equilibrium_with": ["elemental As", "solid Ga₂O₃ from the Materials Project", "solid As₂O₃ from the Materials Project", "solid SiO₂ from the Materials Project"]}}, "structure": {"cell": {"a": 7.787, "b": 7.935, "c": 5.645}, "sites": [["Ga", "4g", 0.1559, 0.3376, 0], ["Al", "4e", 0, 0, 0.245], ["As", "4h", 0.1892, 0.6851, 0.5], ["O", "2c", 0, 0.5, 0], ["O", "4g", 0.1177, 0.8988, 0], ["O", "4h", 0.1354, 0.9082, 0.5], ["O", "8i", 0.1501, 0.1942, 0.2664]], "relaxed_in": "r²SCAN", "starting_structure": "a guess, made by putting other elements into another crystal's structure, and relaxing or resizing it with learned potentials"}, "ground_state": {"method": "r²SCAN", "program": "our DFT code", "energy_above_hull_meV_per_atom": 0, "magnetic_order": "none"}, "notes_on_the_results": {"notes": ["Aligned by the mean electrostatic potential, HSE06's valence-band top lies 0.58 eV below r²SCAN's, and its conduction-band bottom 0.35 eV above r²SCAN's, whose gap is 4.07 eV with the supercell's settings. Unless it is said below, a deep level stays put while those edges move, so its depth changes by that edge's shift.", "The formation energies and levels are from single points in our DFT code with r²SCAN, at the same k-point, on the structures that VASP relaxed: the perfect cell's and the defect's at charges of +1, 0 and −1. The elements' energies are our DFT code's too, as the chemical potentials are. The structures, the spins, the orbitals that decide which states count and the relaxation that follows a capture are VASP's. So are r²SCAN's own gap and band edges above.", "At a charge of +1, it has 6 O at 1.75 to 1.86 Å, where Al had 6 O at 1.84 to 1.94 Å. At a charge of −1, it has 6 O at 1.67 to 1.95 Å, where Al had 6 O at 1.84 to 1.94 Å, and one As atom has moved 0.7 Å away from the defect's site.", "The following capture's numbers are only for information, and aren't settled, since the energy of one of its two charges isn't. At a charge of −1 the defect can capture a hole from the valence-band top, which frees 3.95 eV. The atoms then move, by 5.3 amu^½ Å in mass-weighted distance, and give 1.52 eV to phonons, so the emission peaks at 2.43 eV. Of that relaxation, 0.33 eV is the correction for the cell's size, mostly for the ions' polarisation beyond it. The motion and its forces are only those within the cell. By the forces that set off that motion, the phonons' mean energy is 43 meV, and so the Huang–Rhys factor is 35. That makes the band 0.60 eV wide at half its height in the cold, and 0.73 eV at 300 K. The two states' parabolas cross 0.97 eV up, which is the classical barrier to capture without light. Any error in HSE06's gap passes into these energies. This capture is at the level (0/−1), 3.95 eV above the valence-band top and 1.05 eV below the conduction-band bottom. That isn't among the levels above, since the state at a charge of 0 misses being stable by 0.10 eV where it comes nearest. In that state, with one unpaired electron and 64% of the atoms' spin on one As, it has 6 O at 1.69 to 1.89 Å, where Al had 6 O at 1.84 to 1.94 Å.", "At a charge of −1, but for the move of the conduction-band bottom to HSE06's, electrons are bound hardly more deeply than in the perfect crystal, if at all, and may lie on the host. So that charge isn't counted. Whether a charge more negative than +1 is stable isn't known, since that turns on an energy that this method can't give.", "These numbers aren't settled, and are only for information. With the Fermi level at the valence-band top, the formation energy came out at 2.90 eV at a charge of 0 and 6.85 eV at −1. Counted from the valence-band top, the runs put the level (+1/−1) at 4.05 eV.", "O₂ is taken as no richer than at 1000 K and 1 bar, and all else is at 0 K. With the Fermi level less than 1.25 eV above the valence-band top its energy is below zero, so it would form until it had pushed the Fermi level back.", "Only the nearest neighbours are listed, so longer bonds may be left out. HSE06 often makes so wide a gap too narrow, by a few tenths of an eV or, in the widest, by over 2 eV, so levels may lie further from one edge or both than is given, and one just inside the true gap may be missed. The edges' error also passes into the formation energies of charged states, and of those with a shallow or localised carrier."]}, "run_times": {"this_property": ["Our DFT code, r²SCAN single point (30 atoms, 24 k-points): 20 s on 4 vCPUs (Intel Xeon).", "Our DFT code, HSE06 single point with band energies (30 atoms, 16 k-points, bands at 2 k-points): 2.4 min on 16 vCPUs (Intel Xeon).", "Our DFT code, r²SCAN single point with band energies (30 atoms, 54 k-points, bands at 4 k-points): 34 s on 4 vCPUs (Intel Xeon).", "Our DFT code, r²SCAN DFPT Γ-point phonons, permittivity and Born charges with their ground state (30 atoms, 24 k-points, further k-points of its own for the field's response): 80 s on 16 vCPUs (Intel Xeon).", "pydefect, finite-size charge corrections, 11 runs: 2 s each on 4 vCPUs, summing to 22 s.", "Our DFT code, r²SCAN single point, 4 runs (60 atoms, 1 k-point): from 15 s to 48 s (spin-polarised) on 4 vCPUs (Intel Xeon), summing to 1.9 min.", "Its runs, timed or not, include those on the perfect crystal, and any on an element, but not those behind its hull of competing phases."]}}